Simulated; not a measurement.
{"property": "hyperfine couplings of a paramagnetic defect, as ESR and ENDOR would see them", "host": "bixbyite In₂O₃", "formula": "In2O3", "defect": "Al on a site of In", "symbol": "Al_In", "charge": 1, "spin_S": "1/2", "lies_on": "site 2 of In's 2 kinds (6 O at a mean 2.19 Å in the crystal)", "method": "Every coupling is calculated by DFT, and not measured, in the plane-wave PAW program VASP 6.6.1 (a patched build), with the tensors as in Szász, Hornos, Marsman and Gali (Phys. Rev. B 88, 075202). Each is under its method's name: the screened hybrid HSE06; DD-PBE0, an unscreened hybrid with a share of 1/ε∞ = 0.232 of exact exchange (with ε∞ from r²SCAN in our DFT code); the meta-GGA r²SCAN; or the GGA PBEsol. With less exact exchange a trapped carrier tends to spread further. The cell has 160 sites, on r²SCAN's lattice from our DFT code, with the Γ point alone, a cutoff of 400 eV and the PAW files Al_GW, In_d and O. The starting structure and the spin came from an earlier search over sites, shapes and spins, in r²SCAN and HSE06 in our DFT code. HSE06 relaxed it at that spin, aiming at forces under 0.05 eV/Å. Each method was then made self-consistent at that one structure and spin, from HSE06's orbitals. The contact term includes VASP's perturbative term for the core's polarisation at O, which VASP finds with a GGA's potential in every method. It leaves out the frozen core's polarisation at Al and In. The calculation is scalar-relativistic, with no spin–orbit coupling, and so has no g shift and no orbital term. It has no vibrations either. Nuclear spins, moments and abundances are from EasySpin's table, after Stone (IAEA INDC(NDS)-0658 and 0650).", "lab_check": "For nuclei other than transition-metal guests' own, the method passed its check against 73 measured couplings of 45 centres: HSE06's median error in a coupling's size was 7%, with 65 within 30%. DD-PBE0's was 7%, r²SCAN's 10% and PBEsol's 19%. HSE06's median error in 16 measured quadrupole couplings' sizes was 8%, and 58 of 71 centres had the point group of their source's model. Signs weren't checked, and many of the measured values were read from abstracts or from others' tables. Another 8 measured centres have no finished calculation.", "known_error": "In tests in HSE06 on a few centres, the largest coupling of the atom with the most spin changed by up to 7% in a cell twice as large (5 centres, in SiC, AlN, Si₃N₄ and HfO₂), by up to 3% with a higher cutoff and finer grids (9 centres), and by under 1% when relaxed further (10). In the first two of those tests, weaker couplings changed by up to 11% and 6%. All of those were at the Γ point. For five more centres in smaller cells of InGaZnO₄, In₂O₃ and ZnO, three of them at a mean-value point, the higher cutoff and finer grids changed none by over 4%. In narrower gaps the spin reaches further, and the errors are larger: for Se⁺ in Si, in PBEsol, 512 sites on a mesh changed the nearest Si's coupling by about 20%, and a weaker one by over a factor of two. Each PAW file was tested on a few small radicals or free ions, against all-electron X2C in PySCF in the same functional, with the coupling's operator by our own code. Each isotope below has VASP's error in a for the worst test with s-like spin, and for the worst with pure p or d spin, whose a comes from polarisation alone, where there was such a test. Those errors are percentages of the all-electron HSE06 value, and a positive one lies on the side away from zero. With p or d spin, much of r²SCAN's and PBEsol's difference from HSE06 in a is this error in the core's treatment, so b and the atoms' spins compare the functionals more fairly. The field gradients weren't tested in that way. Quadrupole couplings of B, Zn, Ga, Ge and In may be somewhat off. Searching 61 defects again, with three times the random moves, found a lower state at 7 of their 183 stable charges (4%).", "definitions": "Couplings are for H = S·A·I, with the state's whole spin S, and include the sign of the isotope's magnetic moment. The isotropic part a is the contact term. The axial part b is half of the dipolar principal value of largest size, so an axial tensor has a + 2b along its axis and a − b across it. At g = 2, 28.0 MHz splits a line by 1 mT. Vzz is the electric field gradient's principal value of largest size, and η is |Vxx − Vyy|/|Vzz|. In the methods other than HSE06, b and Vzz are from the principal values whose axes lie nearest to HSE06's. An atom's spin is the net spin, in electrons, of all the space that is nearer to it than to any other atom, so a vacancy's is shared among its neighbours. The parts by angular momentum are those within its PAW sphere, which misses much of a diffuse orbital and can take in some of a neighbour's. Places are in Å from the defect's middle. They and the axes are in the Cartesian frame of the primitive cell below. A small v is a vacancy.", "notes": ["The quadrupole coupling of Al may be somewhat too small, through its PAW file."], "structure_in_HSE06": {"in_words": "One Al lies on a 6-fold site of In, with 6 O at 1.93 to 2.00 Å.", "atoms_as_element_x_y_z_spin": ["Al 0.00 0.00 0.00 -0.01", "O -0.76 0.83 1.57 0.47", "O 0.75 -0.83 1.57 0.47", "O 1.30 -1.12 -1.01 0.02", "O -1.30 1.12 -1.01 0.02", "O -1.25 -1.44 -0.57 0.00", "O 1.25 1.44 -0.57 0.00"]}, "spin_on_all_atoms_by_element": {"HSE06": {"Al": -0.01, "In": -0.02, "O": 1.03}, "DD-PBE0": {"Al": -0.01, "In": -0.01, "O": 1.03}, "r²SCAN": {"Al": -0.01, "In": -0.01, "O": 1.03}, "PBEsol": {"Al": -0.01, "In": 0.0, "O": 1.01}}, "isotopes": {"²⁷Al": {"I": "5/2", "γ/2π_MHz/T": 11.103, "Q_barn": 0.1466, "natural_abundance_percent": 100.0, "tests_on_radicals": {"with s-like spin": {"all_electron_a_in_HSE06_MHz": 640, "VASP's_error_percent": {"HSE06": -1, "r²SCAN": -5, "PBEsol": 0}}, "with pure p spin": {"all_electron_a_in_HSE06_MHz": -118, "VASP's_error_percent": {"HSE06": 4, "r²SCAN": 11, "PBEsol": -4}}, "VASP's_error_in_b_in_HSE06_percent": 0}}, "¹⁷O": {"I": "5/2", "γ/2π_MHz/T": -5.774, "Q_barn": -0.0256, "natural_abundance_percent": 0.038, "tests_on_radicals": {"with s-like spin": {"all_electron_a_in_HSE06_MHz": -275, "VASP's_error_percent": {"HSE06": 3, "r²SCAN": 15, "PBEsol": 6}}, "with pure p spin": {"all_electron_a_in_HSE06_MHz": -58.8, "VASP's_error_percent": {"HSE06": 5, "r²SCAN": 69, "PBEsol": 19}}, "VASP's_error_in_b_in_HSE06_percent": 2}}, "¹¹⁵In": {"I": "9/2", "γ/2π_MHz/T": 9.386, "Q_barn": 0.77, "natural_abundance_percent": 95.71, "tests_on_radicals": {"with s-like spin": {"all_electron_a_in_HSE06_MHz": 3007, "VASP's_error_percent": {"HSE06": -3, "r²SCAN": 0, "PBEsol": 1}}, "with pure p spin": {"all_electron_a_in_HSE06_MHz": -489, "VASP's_error_percent": {"HSE06": -3, "r²SCAN": 2, "PBEsol": -2}}, "VASP's_error_in_b_in_HSE06_percent": 0}}}, "about_the_shells": "No symmetry was imposed on the runs. The approximate point group has those of the crystal's operations that keep the nearby atoms within 0.07 Å (0.2 Å in a flexible network, if its bonds match), and the main spins and their couplings within 15%, in HSE06 or on a mesh if one was run. Spins and tensors are averaged over it, since the supercell and its k-point often have less symmetry than the defect. Where they split like nuclei by more than that, the group found is too low. A shell is the nuclei of one element that lie about as far from the defect's middle and whose principal values match within about 5% of the largest, by symmetry or by chance. Its values are their mean, and its place, neighbours and axis are those of one of them. Only the defect's own atoms, those with the most spin and the most strongly coupled are given, and none that lies nearly as close to the defect's image in the next cell. The values are for one frozen structure, whose spin can be gathered on fewer atoms than ESR finds. A real centre that hops or tunnels between like distortions shows their average, and one on another of the host's sites may differ.", "approximate_point_group": "C2", "shells": [{"nucleus": "²⁷Al", "count": 1, "role": "the defect's own", "place_Å": "0.00 0.00 0.00", "from_the_nearest_atom_with_the_most_spin_Å": 1.93, "neighbours": "6 O at 1.93 to 2.00 Å", "spin_on_each_atom": {"HSE06": -0.012, "DD-PBE0": -0.012, "r²SCAN": -0.011, "PBEsol": -0.008}, "spin_in_its_sphere_in_HSE06": {"s": -0.004, "p": -0.005, "d": -0.002}, "isotropic_a_MHz": {"HSE06": -30.8, "DD-PBE0": -30.2, "r²SCAN": -26.3, "PBEsol": -23.0}, "axial_b_MHz": {"HSE06": -0.53, "DD-PBE0": -0.55, "r²SCAN": -0.55, "PBEsol": -0.7}, "principal_values_in_HSE06_MHz": [-31.9, -30.7, -29.9], "axis_of_b_in_HSE06": "0.74 0.67 0.00", "quadrupole_coupling_eQVzz/h_MHz": {"HSE06": 2.35, "DD-PBE0": 2.36, "r²SCAN": 2.33, "PBEsol": 2.5}, "η_in_HSE06": 0.91}, {"nucleus": "¹⁷O", "count": 2, "role": "the one with the most spin in HSE06", "place_Å": "-0.76 0.83 1.57", "neighbours": "1 Al at 1.93 Å and 2 In at 2.33 to 2.34 Å", "spin_on_each_atom": {"HSE06": 0.469, "DD-PBE0": 0.468, "r²SCAN": 0.448, "PBEsol": 0.416}, "spin_in_its_sphere_in_HSE06": {"s": 0.011, "p": 0.401}, "isotropic_a_MHz": {"HSE06": -62.2, "DD-PBE0": -59.8, "r²SCAN": -81.3, "PBEsol": -39.4}, "core's_part_of_a_in_HSE06_MHz": 65.0, "axial_b_MHz": {"HSE06": -74.5, "DD-PBE0": -74.2, "r²SCAN": -70.9, "PBEsol": -63.5}, "principal_values_in_HSE06_MHz": [-211, 13.0, 11.6], "axis_of_b_in_HSE06": "-0.65 0.70 -0.30", "quadrupole_coupling_eQVzz/h_MHz": {"HSE06": -7.2, "DD-PBE0": -7.16, "r²SCAN": -6.61, "PBEsol": -5.86}, "η_in_HSE06": 0.09}, {"nucleus": "¹¹⁵In", "count": 2, "place_Å": "-2.19 2.54 0.38", "from_the_nearest_atom_with_the_most_spin_Å": 2.53, "neighbours": "5 O at 2.11 to 2.19 Å", "spin_on_each_atom": {"HSE06": 0.0, "DD-PBE0": 0.0, "r²SCAN": 0.001, "PBEsol": 0.004}, "spin_in_its_sphere_in_HSE06": {"s": -0.005, "p": -0.003, "d": 0.005}, "isotropic_a_MHz": {"HSE06": -130, "DD-PBE0": -127, "r²SCAN": -129, "PBEsol": -85.1}, "axial_b_MHz": {"HSE06": 2.67, "DD-PBE0": 2.75, "r²SCAN": 2.65, "PBEsol": 3.36}, "principal_values_in_HSE06_MHz": [-133, -132, -124], "axis_of_b_in_HSE06": "0.66 -0.54 0.52", "quadrupole_coupling_eQVzz/h_MHz": {"HSE06": -134, "DD-PBE0": -134, "r²SCAN": -128, "PBEsol": -128}, "η_in_HSE06": 0.44}, {"nucleus": "¹¹⁵In", "count": 2, "place_Å": "-0.04 -2.51 2.97", "from_the_nearest_atom_with_the_most_spin_Å": 2.33, "neighbours": "6 O at 2.16 to 2.33 Å", "spin_on_each_atom": {"HSE06": -0.004, "DD-PBE0": -0.004, "r²SCAN": -0.004, "PBEsol": -0.003}, "spin_in_its_sphere_in_HSE06": {"s": -0.002, "p": -0.003}, "isotropic_a_MHz": {"HSE06": -37.5, "DD-PBE0": -36.6, "r²SCAN": -39.0, "PBEsol": -37.8}, "axial_b_MHz": {"HSE06": -1.48, "DD-PBE0": -1.44, "r²SCAN": -1.56, "PBEsol": -1.3}, "principal_values_in_HSE06_MHz": [-40.5, -36.3, -35.8], "axis_of_b_in_HSE06": "0.24 0.69 -0.68", "quadrupole_coupling_eQVzz/h_MHz": {"HSE06": 181, "DD-PBE0": 180, "r²SCAN": 169, "PBEsol": 170}, "η_in_HSE06": 0.52}, {"nucleus": "¹¹⁵In", "count": 2, "place_Å": "-2.54 0.30 2.99", "from_the_nearest_atom_with_the_most_spin_Å": 2.34, "neighbours": "6 O at 2.12 to 2.34 Å", "spin_on_each_atom": {"HSE06": -0.004, "DD-PBE0": -0.004, "r²SCAN": -0.004, "PBEsol": -0.003}, "spin_in_its_sphere_in_HSE06": {"s": -0.002, "p": -0.003}, "isotropic_a_MHz": {"HSE06": -35.8, "DD-PBE0": -34.9, "r²SCAN": -36.6, "PBEsol": -34.6}, "axial_b_MHz": {"HSE06": -1.49, "DD-PBE0": -1.45, "r²SCAN": -1.62, "PBEsol": -1.38}, "principal_values_in_HSE06_MHz": [-38.8, -34.6, -34.1], "axis_of_b_in_HSE06": "-0.63 -0.20 0.75", "quadrupole_coupling_eQVzz/h_MHz": {"HSE06": 218, "DD-PBE0": 217, "r²SCAN": 206, "PBEsol": 204}, "η_in_HSE06": 0.49}, {"nucleus": "¹¹⁵In", "count": 2, "place_Å": "-2.54 5.40 2.97", "from_the_nearest_atom_with_the_most_spin_Å": 5.1, "neighbours": "6 O at 2.12 to 2.24 Å", "spin_on_each_atom": {"HSE06": 0.0, "DD-PBE0": 0.0, "r²SCAN": 0.0, "PBEsol": 0.0}, "isotropic_a_MHz": {"HSE06": -8.37, "DD-PBE0": -8.08, "r²SCAN": -9.12, "PBEsol": -8.03}, "axial_b_MHz": {"HSE06": 0.37, "DD-PBE0": 0.39, "r²SCAN": 0.44, "PBEsol": 0.53}, "principal_values_in_HSE06_MHz": [-8.79, -8.69, -7.62], "axis_of_b_in_HSE06": "-0.54 0.80 0.26", "quadrupole_coupling_eQVzz/h_MHz": {"HSE06": -134, "DD-PBE0": -134, "r²SCAN": -128, "PBEsol": -129}, "η_in_HSE06": 0.47}, {"nucleus": "¹¹⁵In", "count": 2, "place_Å": "-2.51 -0.33 -2.07", "from_the_nearest_atom_with_the_most_spin_Å": 4.21, "neighbours": "6 O at 2.13 to 2.25 Å", "spin_on_each_atom": {"HSE06": 0.0, "DD-PBE0": 0.0, "r²SCAN": 0.0, "PBEsol": 0.0}, "isotropic_a_MHz": {"HSE06": -8.46, "DD-PBE0": -8.34, "r²SCAN": -10.4, "PBEsol": -10.3}, "axial_b_MHz": {"HSE06": 0.26, "DD-PBE0": 0.27, "r²SCAN": 0.34, "PBEsol": 0.46}, "principal_values_in_HSE06_MHz": [-8.78, -8.67, -7.94], "axis_of_b_in_HSE06": "0.67 0.45 0.59", "quadrupole_coupling_eQVzz/h_MHz": {"HSE06": -103, "DD-PBE0": -103, "r²SCAN": -97.5, "PBEsol": -99.8}, "η_in_HSE06": 0.39}, {"nucleus": "¹¹⁵In", "count": 2, "place_Å": "5.06 -2.54 2.98", "from_the_nearest_atom_with_the_most_spin_Å": 4.84, "neighbours": "6 O at 2.17 to 2.25 Å", "spin_on_each_atom": {"HSE06": 0.0, "DD-PBE0": 0.0, "r²SCAN": 0.0, "PBEsol": 0.0}, "isotropic_a_MHz": {"HSE06": -7.59, "DD-PBE0": -7.33, "r²SCAN": -8.76, "PBEsol": -8.04}, "axial_b_MHz": {"HSE06": 0.27, "DD-PBE0": 0.28, "r²SCAN": 0.33, "PBEsol": 0.44}, "principal_values_in_HSE06_MHz": [-7.9, -7.81, -7.06], "axis_of_b_in_HSE06": "0.81 -0.40 0.43", "quadrupole_coupling_eQVzz/h_MHz": {"HSE06": 161, "DD-PBE0": 160, "r²SCAN": 151, "PBEsol": 154}, "η_in_HSE06": 0.34}], "agreement_between_methods": {"about": "Each is against HSE06. The overlap is 1 − Σ|s − s′|/Σ(|s| + |s′|) over all atoms, and is 1 where their spins are the same. The counts and the mean are over the shells above that have a principal value of 5 MHz or more in HSE06, and the mean is of the changes' sizes, in the principal value whose axis lies nearest to that of HSE06's largest. DD-PBE0 has nearly HSE06's share of exact exchange in this host, so their agreement is little test.", "DD-PBE0": {"overlap_of_the_atoms'_spins": 1.0, "shells_with_the_same_sign_of_a": "8 of 8", "same_strongest_shell": true, "mean_change_in_the_largest_principal_value_percent": 2}, "r²SCAN": {"overlap_of_the_atoms'_spins": 0.96, "shells_with_the_same_sign_of_a": "8 of 8", "same_strongest_shell": true, "mean_change_in_the_largest_principal_value_percent": 9}, "PBEsol": {"overlap_of_the_atoms'_spins": 0.9, "shells_with_the_same_sign_of_a": "8 of 8", "same_strongest_shell": true, "mean_change_in_the_largest_principal_value_percent": 15}}, "host_crystal": {"space_group": "Ia-3", "primitive_cell_Å": ["5.0785 5.0785 5.0785", "5.0785 -5.0785 -5.0785", "-5.0785 5.0785 -5.0785"], "supercell_matrix": [[-1, 1, 0], [-1, -1, -2], [-1, -2, -1]], "nearest_image_Å": 14.4}, "run_times": ["a rough start in PBEsol or PBEsol+U, an HSE06 relaxation, and the couplings in HSE06 and then in the three other methods, in VASP (160 atoms): 4,309 s on 32 vCPUs (Intel Xeon)."]}